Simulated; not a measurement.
{"material": "amorphous Ge₂₉Se₆₆S₅", "family": "selector and phase-change alloys", "design": {"base": "Se", "second": "Ge", "second_percent": 29, "third": "S", "third_percent": 5, "fourth": null, "fourth_percent": 0}, "nominal_atomic_percent": {"Ge": 29.0, "S": 5.0, "Se": 66.0}, "method": "One cell of this glass, which learned potentials quenched from the melt and DFT then relaxed. One cell's values scatter about the glass's. The melts were cooled under a load, which was chosen to bring six trial glasses near their measured densities. So fast a quench leaves more disorder than a real glass has, and the composition may really crystallise or unmix. VASP then calculated the cells in r²SCAN+rVV10 at one k-point, without spin. A cell counts as relaxed if no force is over 0.15 eV/Å. A learned potential proposes how the ions follow a strain or a field, and directions in which it slides are pinned. That can leave one cell's modulus a fifth too high. The moduli are Voigt's averages, an upper bound. Neighbours are counted within 0.4 Å of the sum of their covalent radii but not across four-membered rings, and their means are over the atoms. The mean bond length averages each kind of bond's median. The formation energy is from the elements' crystals and molecules, whose runs had their own cutoff and k-meshes, with no correction. The electrons' responses are plain r²SCAN's. The spectrum is of independent electrons on a finer mesh, with the empty bands raised by HSE06's shift. Tauc's line is fitted where α is 100,000 to 400,000 per cm. The index is at 1550 nm, from that spectrum alone. The index leaves out the defects' absorption, below the Tauc gap or under 0.25 eV in r²SCAN. A nearly gapless cell's index can be a fifth from the others'.", "check_against_measurements": {"summary": "Against measurements on chalcogenide films and glasses, this method's mean error, and its root-mean-square error in a change, were: density 3% low and 4% (32 cases, and 1 with no value); Young's modulus 14% low and 20% (32 cases); index 7% high and 11% (18 cases); dielectric constant κ 4% high and 24% (8 cases, and 2 with no value); Tauc gap 22% low and 29% (27 cases). Over amorphous materials of all sorts, they were 1% high and 2% for 50 bond lengths, and 1% high and 13% for 53 coordination numbers. Between like materials the Tauc gap did no better than predicting no change. There were too few cases to judge dielectric constant κ. No formation energy or thermal conductivity was compared.", "properties": {"density": {"bar": "met", "least_change_taken_as_resolved": "10%"}, "Young's modulus": {"bar": "missed, with an error in a change of 20%, against a bar of 13% and 44% for predicting no change", "least_change_taken_as_resolved": "22%"}, "refractive index": {"bar": "missed, with an error in a change of 11%, against a bar of 3.5% and 22% for predicting no change", "least_change_taken_as_resolved": "13%"}, "mean bond length": {"bar": "missed, with an error in a change of 2.7% among films, against a bar of 2% and 22% for predicting no change", "least_change_taken_as_resolved": "4%"}, "mean coordination number": {"bar": "missed, with an error in a change of 13% (15% among films), against a bar of 10% and 69% for predicting no change", "least_change_taken_as_resolved": "17%"}}, "failed": {"Tauc gap, between like materials": "an error in a change of 29%, against a bar of 9% and 24% for predicting no change"}}, "atoms_in_the_cell": {"Ge": 29, "S": 5, "Se": 66}, "density_g_per_cm3": 4.159, "youngs_modulus_gpa": 16.254, "mean_coordination": 2.58, "mean_bond_length_angstrom": 2.368, "formation_energy_ev_per_atom": -0.177, "static_dielectric_constant": 9.34, "refractive_index": 2.467, "tauc_gap_ev": 1.77, "bulk_modulus_gpa": 13.485, "shear_modulus_gpa": 6.256, "electronic_dielectric_constant": 6.102, "hse06_gap_between_levels_at_gamma_ev": 1.851, "failures": [], "structure_from_the_learned_potential": {"cubic_cell_side_angstrom": 14.494, "positions_angstrom": {"Ge": [[11.292, 1.086, 9.39], [3.876, 0.54, 6.96], [8.972, 9.376, 4.827], [3.455, 2.544, 9.451], [9.036, 4.476, 0.176], [12.592, 12.712, 8.048], [1.272, 12.849, 6.216], [13.153, 5.034, 4.824], [10.41, 1.294, 12.902], [9.161, 10.886, 7.396], [13.673, 7.659, 10.647], [6.505, 4.509, 1.979], [1.513, 14.176, 10.082], [5.663, 7.855, 10.515], [7.539, 11.144, 10.627], [13.52, 6.004, 8.169], [12.213, 8.441, 13.809], [1.607, 6.591, 5.805], [2.437, 9.937, 4.673], [1.398, 13.745, 2.299], [8.326, 13.003, 13.373], [4.31, 6.917, 3.542], [7.575, 2.168, 4.852], [4.464, 13.957, 2.321], [13.659, 2.943, 2.623], [7.49, 14.238, 2.144], [8.192, 1.861, 7.856], [2.543, 8.978, 11.7], [1.459, 2.034, 12.437]], "S": [[6.889, 0.713, 6.43], [3.04, 5.42, 4.576], [9.371, 11.896, 11.711], [6.121, 13.179, 3.604], [9.338, 0.174, 8.808]], "Se": [[10.487, 9.773, 0.29], [11.931, 14.193, 6.275], [3.649, 2.884, 12.911], [5.049, 6.901, 12.636], [8.618, 5.487, 2.324], [9.439, 11.687, 5.186], [7.248, 11.875, 8.386], [12.165, 9.21, 11.589], [3.035, 12.279, 1.425], [1.143, 10.872, 11.737], [9.186, 12.927, 1.11], [13.707, 8.34, 8.383], [3.907, 9.254, 9.759], [14.194, 3.302, 13.434], [11.816, 4.415, 2.997], [4.026, 4.235, 11.02], [14.177, 7.167, 4.555], [14.454, 12.673, 4.094], [3.415, 8.971, 2.753], [3.875, 3.05, 7.242], [11.431, 10.086, 2.396], [5.695, 3.232, 3.848], [11.069, 2.726, 11.046], [2.549, 8.605, 6.6], [14.128, 14.363, 0.751], [12.309, 1.768, 7.328], [8.084, 0.738, 12.614], [11.795, 14.035, 13.268], [5.745, 6.251, 8.75], [1.239, 7.0, 11.625], [0.362, 10.858, 14.014], [0.22, 3.247, 4.738], [14.397, 8.718, 0.254], [6.844, 9.307, 3.791], [4.119, 0.277, 9.606], [6.23, 7.272, 4.861], [10.796, 8.296, 3.734], [7.83, 8.796, 10.838], [11.11, 10.957, 8.701], [8.932, 3.484, 6.27], [8.822, 8.556, 7.036], [10.671, 2.771, 0.295], [0.758, 3.673, 1.012], [1.311, 0.532, 6.899], [0.061, 11.393, 7.608], [8.978, 1.236, 3.222], [5.573, 12.041, 11.602], [6.866, 3.621, 14.295], [5.774, 0.649, 0.767], [12.856, 5.437, 10.361], [1.05, 2.259, 10.041], [4.682, 5.91, 1.448], [2.822, 0.862, 3.333], [7.205, 2.931, 9.785], [12.766, 13.838, 10.131], [3.37, 11.953, 5.549], [4.061, 8.839, 13.527], [7.73, 5.159, 9.45], [11.902, 6.081, 13.876], [11.81, 5.196, 6.764], [0.254, 10.393, 3.705], [6.369, 11.726, 13.768], [9.71, 6.037, 13.006], [12.774, 0.725, 2.457], [1.15, 5.106, 7.594], [1.622, 14.215, 12.642]]}}, "structure_relaxed_by_dft": {"cubic_cell_side_angstrom": 14.399, "positions_angstrom": {"Ge": [[11.212, 1.125, 9.275], [3.867, 0.532, 6.958], [8.875, 9.302, 4.809], [3.47, 2.57, 9.406], [9.004, 4.478, 0.124], [12.541, 12.641, 7.96], [1.259, 12.744, 6.201], [13.009, 4.917, 4.86], [10.319, 1.287, 12.776], [9.051, 10.885, 7.356], [13.586, 7.678, 10.561], [6.434, 4.481, 1.876], [1.533, 14.025, 9.981], [5.667, 7.881, 10.407], [7.517, 11.112, 10.607], [13.431, 5.912, 8.168], [12.151, 8.431, 13.728], [1.568, 6.504, 5.778], [2.44, 9.856, 4.672], [1.388, 13.678, 2.315], [8.34, 12.888, 13.368], [4.265, 6.817, 3.503], [7.495, 2.17, 4.844], [4.478, 13.88, 2.348], [13.499, 2.848, 2.621], [7.514, 14.148, 2.182], [8.061, 1.847, 7.87], [2.558, 9.068, 11.453], [1.451, 1.964, 12.36]], "S": [[6.837, 0.654, 6.384], [2.98, 5.325, 4.53], [9.385, 11.831, 11.669], [6.135, 13.095, 3.639], [9.275, 0.155, 8.75]], "Se": [[10.371, 9.643, 0.352], [11.832, 14.088, 6.178], [3.681, 2.703, 12.805], [4.953, 7.025, 12.549], [8.53, 5.484, 2.262], [9.353, 11.624, 5.115], [7.152, 11.881, 8.386], [12.013, 9.176, 11.496], [3.039, 12.202, 1.458], [0.997, 10.842, 11.359], [9.217, 12.812, 1.193], [13.5, 8.261, 8.265], [4.019, 9.355, 9.571], [14.144, 3.328, 13.309], [11.639, 4.287, 3.054], [3.986, 4.225, 11.047], [13.982, 7.089, 4.628], [14.308, 12.578, 4.099], [3.393, 8.882, 2.743], [3.895, 3.036, 7.177], [11.371, 9.962, 2.435], [5.629, 3.175, 3.749], [10.959, 2.756, 10.938], [2.543, 8.493, 6.588], [14.039, 14.213, 0.739], [12.19, 1.79, 7.179], [7.995, 0.697, 12.569], [11.722, 13.944, 13.13], [5.708, 6.163, 8.747], [1.338, 7.042, 11.363], [0.366, 10.929, 13.68], [0.206, 3.164, 4.717], [14.37, 8.806, 0.137], [6.823, 9.145, 3.626], [4.183, 0.319, 9.598], [6.271, 7.103, 4.726], [10.757, 8.204, 3.835], [7.857, 8.753, 10.718], [11.025, 10.907, 8.629], [8.699, 3.569, 6.337], [8.59, 8.563, 7.044], [10.599, 2.735, 0.281], [0.709, 3.613, 1.04], [1.26, 0.515, 6.926], [0.067, 11.234, 7.552], [8.981, 1.259, 3.274], [5.567, 11.983, 11.643], [6.814, 3.718, 14.044], [5.801, 0.622, 0.769], [12.843, 5.41, 10.393], [1.059, 2.201, 9.958], [4.565, 5.828, 1.385], [2.829, 0.892, 3.35], [7.114, 2.866, 9.845], [12.738, 13.807, 10.021], [3.378, 11.871, 5.544], [3.965, 8.983, 13.374], [7.694, 5.081, 9.524], [11.927, 6.058, 13.799], [11.696, 5.05, 6.832], [0.295, 10.306, 3.66], [6.401, 11.591, 13.788], [9.754, 6.019, 12.867], [12.643, 0.633, 2.447], [1.16, 5.021, 7.584], [1.587, 14.046, 12.557]]}}, "run_times": ["melt and quench on a learned NEP in LAMMPS, and an anneal on PET-MAD-S 1.6, 6 runs (100 atoms): 999 to 1,063 s each on 4 vCPUs (AMD EPYC).", "r²SCAN+rVV10 relaxation in VASP, 6 runs (100 atoms): 476 to 1,883 s each on 16 vCPUs (AMD EPYC).", "r²SCAN response to a field in VASP, 4 runs (100 atoms): 1,614 to 2,347 s each on 16 vCPUs (AMD EPYC).", "r²SCAN+rVV10 force constants in VASP, 4 runs (100 atoms): 649 to 1,145 s each on 16 vCPUs (AMD EPYC).", "r²SCAN+rVV10 elastic constants in VASP, 5 runs (100 atoms): 939 to 1,310 s each on 16 vCPUs (AMD EPYC, Intel Xeon).", "HSE06 levels in VASP, 4 runs (100 atoms): 203 to 242 s each on 16 vCPUs (AMD EPYC).", "r²SCAN optical spectrum in VASP, 4 runs (100 atoms): 813 to 1,081 s each on 16 vCPUs (AMD EPYC).", "r²SCAN+rVV10 elastic constants in VASP, with no result: 1,429 s on 16 vCPUs (AMD EPYC)."]}